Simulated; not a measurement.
{"material": "amorphous Be₀.₇Hf₀.₃O₁.₃ on GaN", "family": "amorphous insulators on GaN and silicon carbide", "design": {"channel": "GaN", "host": "Be", "guest": "Hf", "share": 0.3, "nitrogen": 0}, "what": "one periodic stack of amorphous Be₀.₇Hf₀.₃O₁.₃ and GaN(0001), with two interfaces", "formula": "Be40Ga120Hf17H18N120O83", "method": "Quenched from the melt with the learned potential PET-MAD, and partly relaxed in r²SCAN with the channel's inner planes held. The barriers use this stack's line-up, HSE06 edges for the channel, and dielectric-dependent PBE0 edges for the vibrating glass. The channel is two mirrored halves, whose backs are capped with hydrogen and face each other across a gap.", "check_against_measurements": {"summary": "Barriers for holes were compared with 18 photoemission values from three groups, mostly of simple oxides on GaN. A change of insulator within one group's values was 0.63 eV off, against 1.03 eV for predicting no change, but among the metal oxides alone it was hardly better than predicting no change. Barriers for electrons failed the same check (1.6 eV off, no better than no change), and oxynitrides, the interface's own dipole and the other properties are unchecked.", "properties": {"barrier for holes": {"bar": "missed, with an error in a change of 0.63 eV, where 0.5 was allowed and predicting no change gives 1.03", "least_change_taken_as_resolved": "0.65 eV"}}, "failed": {"barrier for electrons": "an error in a change of 1.63 eV, against a bar of 0.50 and 1.60 for predicting no change"}}, "known_limit": "Against 12 measured cases on GaN and SiC, ten of this method's conduction edges were within about 0.8 eV, as often high as low. MgO's was about 3 eV too low, and that of an oxide of Al and Ti 1.5 eV too high. So a change in the barrier for electrons between insulators was no better than predicting none.", "caveats": ["By our own rule, a cell is partly crystallised if its cations' strongest Bragg peak is over half a perfect crystal's. Glassy ones have 0.15 to 0.4 of it, and some lie between.", "The hybrid's gaps of these glasses can miss those of real films by about 2 eV either way. Silica's is 9.9 eV against a measured 8.9 (Afanas'ev and Stesmans, 2000), and MgO's barriers on GaN are 2.3 eV for holes and 0.1 for electrons, against a measured 1.2 and 2.8 (Supardan and colleagues, 2019)."], "quench_ps": 14.4, "partly_crystallised": false, "strongest_bragg_peak_of_the_cations": 0.138, "barriers_ev": {"electrons": 2.577, "holes": 1.38}, "r2scan_gap_at_one_k_point_ev": 2.292, "largest_force_left_ev_angstrom": 0.089, "structure_from_learned_potential": {"lattice_angstrom": [[9.567, 5.524, 0.0], [-9.567, 5.524, 0.0], [0.0, 0.0, 44.602]], "sites_fractional": [["Ga", 0.9981, 0.5007, 0.6297], ["Ga", 0.1645, 0.8343, 0.6273], ["Ga", 0.9945, 0.9982, 0.6297], ["Ga", 0.1642, 0.3346, 0.6278], ["Ga", 0.3312, 0.6673, 0.6275], ["Ga", 0.3287, 0.1667, 0.6288], ["Ga", 0.4965, 0.4978, 0.628], ["Ga", 0.6659, 0.83, 0.6308], ["Ga", 0.4972, 0.0002, 0.6281], ["Ga", 0.6619, 0.3285, 0.6295], ["Ga", 0.8316, 0.6678, 0.6291], ["Ga", 0.8343, 0.1636, 0.6301], ["N", 0.1631, 0.6667, 0.6138], ["N", 0.3314, 0.0019, 0.6138], ["N", 0.1607, 0.1657, 0.6145], ["N", 0.3329, 0.5016, 0.6137], ["N", 0.5004, 0.8335, 0.6154], ["N", 0.497, 0.3302, 0.6144], ["N", 0.6638, 0.6647, 0.6147], ["N", 0.8296, 0.9967, 0.6145], ["N", 0.6678, 0.1653, 0.6153], ["N", 0.8299, 0.4976, 0.6157], ["N", 0.9969, 0.8333, 0.6145], ["N", 0.9961, 0.333, 0.6148], ["Ga", 0.1659, 0.6663, 0.5705], ["Ga", 0.3332, 0.0007, 0.5705], ["Ga", 0.1656, 0.1662, 0.5709], ["Ga", 0.3336, 0.5002, 0.5704], ["Ga", 0.5008, 0.8334, 0.5712], ["Ga", 0.4997, 0.3327, 0.5708], ["Ga", 0.6664, 0.6669, 0.5711], ["Ga", 0.8329, 0.9996, 0.5712], ["Ga", 0.6675, 0.1668, 0.5713], ["Ga", 0.8331, 0.4996, 0.5714], ["Ga", 0.9993, 0.8335, 0.5708], ["Ga", 0.9991, 0.3331, 0.5711], ["N", 0.0, 0.5, 0.5565], ["N", 0.1667, 0.8333, 0.5565], ["N", 0.0, 0.0, 0.5565], ["N", 0.1667, 0.3333, 0.5565], ["N", 0.3333, 0.6667, 0.5565], ["N", 0.3333, 0.1667, 0.5565], ["N", 0.5, 0.5, 0.5565], ["N", 0.6667, 0.8333, 0.5565], ["N", 0.5, 0.0, 0.5565], ["N", 0.6667, 0.3333, 0.5565], ["N", 0.8333, 0.6667, 0.5565], ["N", 0.8333, 0.1667, 0.5565], ["Ga", 0.0, 0.5, 0.5126], ["Ga", 0.1667, 0.8333, 0.5126], ["Ga", 0.0, 0.0, 0.5126], ["Ga", 0.1667, 0.3333, 0.5126], ["Ga", 0.3333, 0.6667, 0.5126], ["Ga", 0.3333, 0.1667, 0.5126], ["Ga", 0.5, 0.5, 0.5126], ["Ga", 0.6667, 0.8333, 0.5126], ["Ga", 0.5, 0.0, 0.5126], ["Ga", 0.6667, 0.3333, 0.5126], ["Ga", 0.8333, 0.6667, 0.5126], ["Ga", 0.8333, 0.1667, 0.5126], ["N", 0.1667, 0.6667, 0.4983], ["N", 0.3333, 1.0, 0.4983], ["N", 0.1667, 0.1667, 0.4983], ["N", 0.3333, 0.5, 0.4983], ["N", 0.5, 0.8333, 0.4983], ["N", 0.5, 0.3333, 0.4983], ["N", 0.6667, 0.6667, 0.4983], ["N", 0.8333, 1.0, 0.4983], ["N", 0.6667, 0.1667, 0.4983], ["N", 0.8333, 0.5, 0.4983], ["N", 0.0, 0.8333, 0.4983], ["N", 1.0, 0.3333, 0.4983], ["Ga", 0.1667, 0.6667, 0.4544], ["Ga", 0.3333, 1.0, 0.4544], ["Ga", 0.1667, 0.1667, 0.4544], ["Ga", 0.3333, 0.5, 0.4544], ["Ga", 0.5, 0.8333, 0.4544], ["Ga", 0.5, 0.3333, 0.4544], ["Ga", 0.6667, 0.6667, 0.4544], ["Ga", 0.8333, 1.0, 0.4544], ["Ga", 0.6667, 0.1667, 0.4544], ["Ga", 0.8333, 0.5, 0.4544], ["Ga", 0.0, 0.8333, 0.4544], ["Ga", 1.0, 0.3333, 0.4544], ["N", 0.0, 0.5, 0.44], ["N", 0.1667, 0.8333, 0.44], ["N", 0.0, 0.0, 0.44], ["N", 0.1667, 0.3333, 0.44], ["N", 0.3333, 0.6667, 0.44], ["N", 0.3333, 0.1667, 0.44], ["N", 0.5, 0.5, 0.44], ["N", 0.6667, 0.8333, 0.44], ["N", 0.5, 0.0, 0.44], ["N", 0.6667, 0.3333, 0.44], ["N", 0.8333, 0.6667, 0.44], ["N", 0.8333, 0.1667, 0.44], ["Ga", 0.0, 0.5, 0.3961], ["Ga", 0.1667, 0.8333, 0.3961], ["Ga", 0.0, 0.0, 0.3961], ["Ga", 0.1667, 0.3333, 0.3961], ["Ga", 0.3333, 0.6667, 0.3961], ["Ga", 0.3333, 0.1667, 0.3961], ["Ga", 0.5, 0.5, 0.3961], ["Ga", 0.6667, 0.8333, 0.3961], ["Ga", 0.5, 0.0, 0.3961], ["Ga", 0.6667, 0.3333, 0.3961], ["Ga", 0.8333, 0.6667, 0.3961], ["Ga", 0.8333, 0.1667, 0.3961], ["N", 0.1667, 0.6667, 0.3818], ["N", 0.3333, 1.0, 0.3818], ["N", 0.1667, 0.1667, 0.3818], ["N", 0.3333, 0.5, 0.3818], ["N", 0.5, 0.8333, 0.3818], ["N", 0.5, 0.3333, 0.3818], ["N", 0.6667, 0.6667, 0.3818], ["N", 0.8333, 1.0, 0.3818], ["N", 0.6667, 0.1667, 0.3818], ["N", 0.8333, 0.5, 0.3818], ["N", 0.0, 0.8333, 0.3818], ["N", 1.0, 0.3333, 0.3818], ["H", 0.3333, 1.0, 0.3589], ["H", 0.1667, 0.1667, 0.3589], ["H", 0.3333, 0.5, 0.3589], ["H", 0.5, 0.8333, 0.3589], ["H", 0.6667, 0.6667, 0.3589], ["H", 0.6667, 0.1667, 0.3589], ["H", 0.8333, 0.5, 0.3589], ["H", 0.0, 0.8333, 0.3589], ["H", 1.0, 0.3333, 0.3589], ["Ga", 0.0071, 0.5057, 0.9987], ["Ga", 0.1664, 0.833, 0.0013], ["Ga", 0.9997, 0.9989, 0.0067], ["Ga", 0.1683, 0.3354, 0.999], ["Ga", 0.3413, 0.6722, 0.9992], ["Ga", 0.3349, 0.1598, 0.9985], ["Ga", 0.5067, 0.5011, 0.9991], ["Ga", 0.6776, 0.8338, 0.0002], ["Ga", 0.5023, 0.9977, 0.0022], ["Ga", 0.6626, 0.3269, 0.0017], ["Ga", 0.8317, 0.6609, 0.0], ["Ga", 0.8383, 0.1747, 0.0003], ["N", 0.1737, 0.6702, 0.0148], ["N", 0.3335, 0.9967, 0.0157], ["N", 0.1698, 0.1668, 0.0128], ["N", 0.3377, 0.5013, 0.0126], ["N", 0.5099, 0.8334, 0.0141], ["N", 0.4952, 0.3292, 0.0145], ["N", 0.6707, 0.6665, 0.0153], ["N", 0.8373, 0.0069, 0.0151], ["N", 0.6692, 0.1647, 0.0156], ["N", 0.8343, 0.4961, 0.0136], ["N", 0.9964, 0.8303, 0.0154], ["N", 0.0052, 0.3396, 0.0146], ["Ga", 0.1678, 0.6668, 0.0582], ["Ga", 0.3333, 0.9999, 0.0587], ["Ga", 0.1691, 0.1686, 0.0583], ["Ga", 0.3346, 0.5007, 0.0573], ["Ga", 0.5009, 0.8328, 0.0581], ["Ga", 0.4991, 0.333, 0.058], ["Ga", 0.667, 0.6663, 0.0584], ["Ga", 0.8323, 0.001, 0.0591], ["Ga", 0.6672, 0.1665, 0.0588], ["Ga", 0.8339, 0.4993, 0.0579], ["Ga", 0.9994, 0.8314, 0.0593], ["Ga", 0.0008, 0.3347, 0.058], ["N", 0.0, 0.5, 0.0726], ["N", 0.1667, 0.8333, 0.0726], ["N", 0.0, 0.0, 0.0726], ["N", 0.1667, 0.3333, 0.0726], ["N", 0.3333, 0.6667, 0.0726], ["N", 0.3333, 0.1667, 0.0726], ["N", 0.5, 0.5, 0.0726], ["N", 0.6667, 0.8333, 0.0726], ["N", 0.5, 0.0, 0.0726], ["N", 0.6667, 0.3333, 0.0726], ["N", 0.8333, 0.6667, 0.0726], ["N", 0.8333, 0.1667, 0.0726], ["Ga", 0.0, 0.5, 0.1165], ["Ga", 0.1667, 0.8333, 0.1165], ["Ga", 0.0, 0.0, 0.1165], ["Ga", 0.1667, 0.3333, 0.1165], ["Ga", 0.3333, 0.6667, 0.1165], ["Ga", 0.3333, 0.1667, 0.1165], ["Ga", 0.5, 0.5, 0.1165], ["Ga", 0.6667, 0.8333, 0.1165], ["Ga", 0.5, 0.0, 0.1165], ["Ga", 0.6667, 0.3333, 0.1165], ["Ga", 0.8333, 0.6667, 0.1165], ["Ga", 0.8333, 0.1667, 0.1165], ["N", 0.1667, 0.6667, 0.1308], ["N", 0.3333, 1.0, 0.1308], ["N", 0.1667, 0.1667, 0.1308], ["N", 0.3333, 0.5, 0.1308], ["N", 0.5, 0.8333, 0.1308], ["N", 0.5, 0.3333, 0.1308], ["N", 0.6667, 0.6667, 0.1308], ["N", 0.8333, 1.0, 0.1308], ["N", 0.6667, 0.1667, 0.1308], ["N", 0.8333, 0.5, 0.1308], ["N", 0.0, 0.8333, 0.1308], ["N", 1.0, 0.3333, 0.1308], ["Ga", 0.1667, 0.6667, 0.1747], ["Ga", 0.3333, 1.0, 0.1747], ["Ga", 0.1667, 0.1667, 0.1747], ["Ga", 0.3333, 0.5, 0.1747], ["Ga", 0.5, 0.8333, 0.1747], ["Ga", 0.5, 0.3333, 0.1747], ["Ga", 0.6667, 0.6667, 0.1747], ["Ga", 0.8333, 1.0, 0.1747], ["Ga", 0.6667, 0.1667, 0.1747], ["Ga", 0.8333, 0.5, 0.1747], ["Ga", 0.0, 0.8333, 0.1747], ["Ga", 1.0, 0.3333, 0.1747], ["N", 0.0, 0.5, 0.189], ["N", 0.1667, 0.8333, 0.189], ["N", 0.0, 0.0, 0.189], ["N", 0.1667, 0.3333, 0.189], ["N", 0.3333, 0.6667, 0.189], ["N", 0.3333, 0.1667, 0.189], ["N", 0.5, 0.5, 0.189], ["N", 0.6667, 0.8333, 0.189], ["N", 0.5, 0.0, 0.189], ["N", 0.6667, 0.3333, 0.189], ["N", 0.8333, 0.6667, 0.189], ["N", 0.8333, 0.1667, 0.189], ["Ga", 0.0, 0.5, 0.2329], ["Ga", 0.1667, 0.8333, 0.2329], ["Ga", 0.0, 0.0, 0.2329], ["Ga", 0.1667, 0.3333, 0.2329], ["Ga", 0.3333, 0.6667, 0.2329], ["Ga", 0.3333, 0.1667, 0.2329], ["Ga", 0.5, 0.5, 0.2329], ["Ga", 0.6667, 0.8333, 0.2329], ["Ga", 0.5, 0.0, 0.2329], ["Ga", 0.6667, 0.3333, 0.2329], ["Ga", 0.8333, 0.6667, 0.2329], ["Ga", 0.8333, 0.1667, 0.2329], ["N", 0.1667, 0.6667, 0.2473], ["N", 0.3333, 1.0, 0.2473], ["N", 0.1667, 0.1667, 0.2473], ["N", 0.3333, 0.5, 0.2473], ["N", 0.5, 0.8333, 0.2473], ["N", 0.5, 0.3333, 0.2473], ["N", 0.6667, 0.6667, 0.2473], ["N", 0.8333, 1.0, 0.2473], ["N", 0.6667, 0.1667, 0.2473], ["N", 0.8333, 0.5, 0.2473], ["N", 0.0, 0.8333, 0.2473], ["N", 1.0, 0.3333, 0.2473], ["H", 0.3333, 1.0, 0.2701], ["H", 0.1667, 0.1667, 0.2701], ["H", 0.3333, 0.5, 0.2701], ["H", 0.5, 0.8333, 0.2701], ["H", 0.6667, 0.6667, 0.2701], ["H", 0.6667, 0.1667, 0.2701], ["H", 0.8333, 0.5, 0.2701], ["H", 0.0, 0.8333, 0.2701], ["H", 1.0, 0.3333, 0.2701], ["Hf", 0.7383, 0.1999, 0.9238], ["O", 0.1475, 0.3376, 0.9583], ["O", 0.5929, 0.3064, 0.863], ["O", 0.8499, 0.6585, 0.9578], ["O", 0.1446, 0.8622, 0.7679], ["O", 0.6788, 0.6604, 0.7198], ["O", 0.9521, 0.4847, 0.8725], ["Be", 0.8769, 0.9108, 0.7892], ["O", 0.8083, 0.4101, 0.9215], ["O", 0.1931, 0.6935, 0.7267], ["Hf", 0.4476, 0.8522, 0.9268], ["O", 0.2562, 0.2691, 0.8782], ["Be", 0.2347, 0.1163, 0.8803], ["Hf", 0.3347, 0.3978, 0.8434], ["O", 0.3115, 0.5011, 0.7202], ["O", 0.1577, 0.1658, 0.7184], ["Be", 0.9391, 0.3492, 0.8846], ["O", 0.939, 0.3405, 0.7159], ["O", 0.2453, 0.6693, 0.9023], ["O", 0.5264, 0.6715, 0.7654], ["O", 0.7632, 0.952, 0.7195], ["Be", 0.9936, 0.1424, 0.8242], ["Be", 0.1762, 0.5136, 0.6763], ["Be", 0.6521, 0.681, 0.8391], ["O", 0.4936, 0.4762, 0.6692], ["Hf", 0.3228, 0.833, 0.6939], ["Be", 0.25, 0.9627, 0.9452], ["O", 0.8848, 0.3558, 0.7757], ["Be", 0.0016, 0.2269, 0.9399], ["Hf", 0.4649, 0.8087, 0.8432], ["Be", 0.039, 0.5042, 0.7849], ["O", 0.1122, 0.9848, 0.8949], ["O", 0.211, 0.2524, 0.7723], ["O", 0.3345, 0.1142, 0.9581], ["O", 0.8578, 0.2012, 0.9596], ["O", 0.8009, 0.2034, 0.881], ["O", 0.6428, 0.3063, 0.6714], ["Be", 0.1571, 0.3404, 0.7881], ["Be", 0.6539, 0.6365, 0.7566], ["Be", 0.9389, 0.4629, 0.7], ["Hf", 0.7597, 0.1466, 0.7876], ["Be", 0.9382, 0.5233, 0.8412], ["Be", 0.3199, 0.2229, 0.7861], ["Be", 0.8061, 0.7631, 0.9452], ["O", 0.0569, 0.8179, 0.843], ["O", 0.8428, 0.8217, 0.913], ["O", 0.334, 0.4991, 0.9081], ["O", 0.3815, 0.2704, 0.8177], ["Be", 0.8866, 0.5355, 0.898], ["Hf", 0.3456, 0.6499, 0.7499], ["Be", 0.3467, 0.618, 0.8854], ["Be", 0.6923, 0.7945, 0.7048], ["O", 0.0562, 0.5647, 0.8179], ["Be", 0.9416, 0.8628, 0.8394], ["O", 0.5567, 0.5221, 0.8464], ["O", 0.0113, 0.803, 0.7204], ["O", 0.9787, 0.9857, 0.6718], ["O", 0.6961, 0.8431, 0.6713], ["Hf", 0.6544, 0.488, 0.695], ["Be", 0.6664, 0.4704, 0.8572], ["Be", 0.0832, 0.7169, 0.7448], ["Be", 0.0898, 0.1497, 0.7512], ["O", 0.6654, 0.9794, 0.9247], ["O", 0.144, 0.4593, 0.7703], ["O", 0.3033, 0.6658, 0.6688], ["O", 0.5435, 0.1531, 0.9145], ["O", 0.5626, 0.519, 0.9602], ["Be", 0.0262, 0.8744, 0.7516], ["O", 0.291, 0.1683, 0.6694], ["Be", 0.9824, 0.9697, 0.9114], ["O", 0.0098, 0.6883, 0.9099], ["O", 0.8499, 0.527, 0.7108], ["Hf", 0.1654, 0.779, 0.8101], ["Be", 0.6473, 0.784, 0.7876], ["O", 0.6697, 0.1317, 0.7099], ["Be", 0.8256, 0.2048, 0.7001], ["O", 0.9813, 0.9804, 0.7581], ["O", 0.8536, 0.1515, 0.8268], ["Be", 0.4886, 0.2191, 0.8899], ["Be", 0.4869, 0.1381, 0.9487], ["Be", 0.8506, 0.0063, 0.7494], ["O", 0.6207, 0.2846, 0.9616], ["O", 0.4911, 0.9996, 0.9614], ["O", 0.4819, 0.3504, 0.7182], ["O", 0.4801, 0.0068, 0.6694], ["O", 0.278, 0.8012, 0.8487], ["O", 0.7433, 0.5585, 0.891], ["Be", 0.9108, 0.6813, 0.6992], ["Be", 0.5893, 0.1508, 0.6844], ["O", 0.1357, 0.2971, 0.8222], ["Hf", 0.1765, 0.5134, 0.9328], ["O", 0.6294, 0.4692, 0.7644], ["O", 0.5842, 0.0299, 0.8405], ["O", 0.3232, 0.771, 0.7842], ["O", 0.8205, 0.6559, 0.67], ["Be", 0.7424, 0.1218, 0.8518], ["O", 0.5833, 0.0379, 0.762], ["O", 0.3575, 0.6905, 0.9572], ["O", 0.017, 0.3413, 0.9128], ["O", 0.7982, 0.7688, 0.8545], ["O", 0.4655, 0.3344, 0.9104], ["O", 0.0302, 0.5069, 0.6708], ["O", 0.7558, 0.9523, 0.7798], ["O", 0.467, 0.8417, 0.7243], ["O", 0.3389, 0.9947, 0.8069], ["O", 0.9536, 0.0698, 0.93], ["Be", 0.5081, 0.3306, 0.7506], ["O", 0.9411, 0.1776, 0.7575], ["O", 0.1732, 0.8559, 0.6687], ["O", 0.3069, 0.9852, 0.7192], ["Hf", 0.1681, 0.8237, 0.8842], ["O", 0.4913, 0.7856, 0.8858], ["O", 0.6576, 0.2575, 0.8023], ["O", 0.0482, 0.5618, 0.9587], ["O", 0.7733, 0.7404, 0.7823], ["Be", 0.6177, 0.9885, 0.7279], ["Hf", 0.3787, 0.9862, 0.7624], ["Be", 0.7885, 0.9609, 0.9356], ["O", 0.798, 0.516, 0.8305], ["Be", 0.8312, 0.9916, 0.6819], ["Be", 0.0131, 0.6863, 0.9461], ["Hf", 0.4852, 0.1618, 0.8314], ["O", 0.8476, 0.1385, 0.6709], ["O", 0.1879, 0.3808, 0.6681], ["Be", 0.7977, 0.7179, 0.8863], ["Hf", 0.6445, 0.4449, 0.932], ["O", 0.413, 0.1873, 0.7653], ["O", 0.7506, 0.8475, 0.9621], ["Hf", 0.7826, 0.4686, 0.7876], ["Hf", 0.1515, 0.0051, 0.6942], ["O", 0.3073, 0.9164, 0.918], ["O", 0.9665, 0.9889, 0.8192], ["O", 0.3394, 0.5819, 0.8501], ["O", 0.1284, 0.8378, 0.9611], ["Be", 0.9776, 0.3323, 0.7488], ["O", 0.9833, 0.6073, 0.7694], ["Be", 0.3494, 0.3698, 0.9049], ["O", 0.355, 0.0946, 0.8698], ["O", 0.5956, 0.7659, 0.8216], ["Hf", 0.3115, 0.3483, 0.6979]]}, "structure_after_r2scan": {"lattice_angstrom": [[9.567, 5.524, 0.0], [-9.567, 5.524, 0.0], [0.0, 0.0, 44.602]], "sites_fractional": [["Ga", 0.999, 0.5014, 0.6296], ["Ga", 0.165, 0.8346, 0.6276], ["Ga", 0.995, 0.9984, 0.6297], ["Ga", 0.1648, 0.3354, 0.6279], ["Ga", 0.3319, 0.6679, 0.6276], ["Ga", 0.329, 0.1672, 0.6288], ["Ga", 0.4972, 0.4983, 0.6281], ["Ga", 0.6663, 0.8303, 0.6307], ["Ga", 0.4971, 0.0005, 0.6281], ["Ga", 0.6622, 0.3291, 0.6296], ["Ga", 0.832, 0.6681, 0.6292], ["Ga", 0.8344, 0.1634, 0.6297], ["N", 0.1639, 0.6675, 0.6139], ["N", 0.3315, 0.0024, 0.6138], ["N", 0.1611, 0.1665, 0.6146], ["N", 0.3336, 0.5022, 0.6138], ["N", 0.5008, 0.8341, 0.6155], ["N", 0.4974, 0.3308, 0.6144], ["N", 0.6643, 0.6651, 0.6147], ["N", 0.8302, 0.9968, 0.6144], ["N", 0.6678, 0.1658, 0.6153], ["N", 0.8304, 0.498, 0.6158], ["N", 0.9977, 0.8337, 0.6146], ["N", 0.9968, 0.3335, 0.6148], ["Ga", 0.166, 0.6666, 0.5706], ["Ga", 0.3332, 0.0007, 0.5706], ["Ga", 0.1656, 0.1664, 0.571], ["Ga", 0.3337, 0.5004, 0.5705], ["Ga", 0.5009, 0.8335, 0.5712], ["Ga", 0.4997, 0.3328, 0.5709], ["Ga", 0.6665, 0.6669, 0.5711], ["Ga", 0.833, 0.9995, 0.5711], ["Ga", 0.6674, 0.1669, 0.5713], ["Ga", 0.8331, 0.4997, 0.5715], ["Ga", 0.9995, 0.8336, 0.5709], ["Ga", 0.9992, 0.3332, 0.5711], ["N", 0.0, 0.5, 0.5565], ["N", 0.1667, 0.8333, 0.5565], ["N", 0.0, 0.0, 0.5565], ["N", 0.1667, 0.3333, 0.5565], ["N", 0.3333, 0.6667, 0.5565], ["N", 0.3333, 0.1667, 0.5565], ["N", 0.5, 0.5, 0.5565], ["N", 0.6667, 0.8333, 0.5565], ["N", 0.5, 0.0, 0.5565], ["N", 0.6667, 0.3333, 0.5565], ["N", 0.8333, 0.6667, 0.5565], ["N", 0.8333, 0.1667, 0.5565], ["Ga", 0.0, 0.5, 0.5126], ["Ga", 0.1667, 0.8333, 0.5126], ["Ga", 0.0, 0.0, 0.5126], ["Ga", 0.1667, 0.3333, 0.5126], ["Ga", 0.3333, 0.6667, 0.5126], ["Ga", 0.3333, 0.1667, 0.5126], ["Ga", 0.5, 0.5, 0.5126], ["Ga", 0.6667, 0.8333, 0.5126], ["Ga", 0.5, 0.0, 0.5126], ["Ga", 0.6667, 0.3333, 0.5126], ["Ga", 0.8333, 0.6667, 0.5126], ["Ga", 0.8333, 0.1667, 0.5126], ["N", 0.1667, 0.6667, 0.4983], ["N", 0.3333, 1.0, 0.4983], ["N", 0.1667, 0.1667, 0.4983], ["N", 0.3333, 0.5, 0.4983], ["N", 0.5, 0.8333, 0.4983], ["N", 0.5, 0.3333, 0.4983], ["N", 0.6667, 0.6667, 0.4983], ["N", 0.8333, 1.0, 0.4983], ["N", 0.6667, 0.1667, 0.4983], ["N", 0.8333, 0.5, 0.4983], ["N", 0.0, 0.8333, 0.4983], ["N", 1.0, 0.3333, 0.4983], ["Ga", 0.1667, 0.6667, 0.4544], ["Ga", 0.3333, 1.0, 0.4544], ["Ga", 0.1667, 0.1667, 0.4544], ["Ga", 0.3333, 0.5, 0.4544], ["Ga", 0.5, 0.8333, 0.4544], ["Ga", 0.5, 0.3333, 0.4544], ["Ga", 0.6667, 0.6667, 0.4544], ["Ga", 0.8333, 1.0, 0.4544], ["Ga", 0.6667, 0.1667, 0.4544], ["Ga", 0.8333, 0.5, 0.4544], ["Ga", 0.0, 0.8333, 0.4544], ["Ga", 1.0, 0.3333, 0.4544], ["N", 0.0, 0.5, 0.44], ["N", 0.1667, 0.8333, 0.44], ["N", 0.0, 0.0, 0.44], ["N", 0.1667, 0.3333, 0.44], ["N", 0.3333, 0.6667, 0.44], ["N", 0.3333, 0.1667, 0.44], ["N", 0.5, 0.5, 0.44], ["N", 0.6667, 0.8333, 0.44], ["N", 0.5, 0.0, 0.44], ["N", 0.6667, 0.3333, 0.44], ["N", 0.8333, 0.6667, 0.44], ["N", 0.8333, 0.1667, 0.44], ["Ga", 0.0, 0.5, 0.3961], ["Ga", 0.1667, 0.8333, 0.3961], ["Ga", 0.0, 0.0, 0.3961], ["Ga", 0.1667, 0.3333, 0.3961], ["Ga", 0.3333, 0.6667, 0.3961], ["Ga", 0.3333, 0.1667, 0.3961], ["Ga", 0.5, 0.5, 0.3961], ["Ga", 0.6667, 0.8333, 0.3961], ["Ga", 0.5, 0.0, 0.3961], ["Ga", 0.6667, 0.3333, 0.3961], ["Ga", 0.8333, 0.6667, 0.3961], ["Ga", 0.8333, 0.1667, 0.3961], ["N", 0.1667, 0.6667, 0.3818], ["N", 0.3333, 1.0, 0.3818], ["N", 0.1667, 0.1667, 0.3818], ["N", 0.3333, 0.5, 0.3818], ["N", 0.5, 0.8333, 0.3818], ["N", 0.5, 0.3333, 0.3818], ["N", 0.6667, 0.6667, 0.3818], ["N", 0.8333, 1.0, 0.3818], ["N", 0.6667, 0.1667, 0.3818], ["N", 0.8333, 0.5, 0.3818], ["N", 0.0, 0.8333, 0.3818], ["N", 1.0, 0.3333, 0.3818], ["H", 0.3333, 1.0, 0.3589], ["H", 0.1667, 0.1667, 0.3589], ["H", 0.3333, 0.5, 0.3589], ["H", 0.5, 0.8333, 0.3589], ["H", 0.6667, 0.6667, 0.3589], ["H", 0.6667, 0.1667, 0.3589], ["H", 0.8333, 0.5, 0.3589], ["H", 0.0, 0.8333, 0.3589], ["H", 1.0, 0.3333, 0.3589], ["Ga", 0.007, 0.5057, 0.9982], ["Ga", 0.1653, 0.8331, 0.001], ["Ga", 0.998, 0.9982, 0.0058], ["Ga", 0.1679, 0.3356, 0.9987], ["Ga", 0.3409, 0.6727, 0.9985], ["Ga", 0.3342, 0.1599, 0.9981], ["Ga", 0.5062, 0.5016, 0.9989], ["Ga", 0.6783, 0.8345, 0.0003], ["Ga", 0.5017, 0.9978, 0.0016], ["Ga", 0.6616, 0.3266, 0.0012], ["Ga", 0.8311, 0.6609, 0.9998], ["Ga", 0.8382, 0.1753, 0.0], ["N", 0.1734, 0.6706, 0.0145], ["N", 0.333, 0.9968, 0.0155], ["N", 0.1688, 0.1664, 0.0126], ["N", 0.3373, 0.5021, 0.0125], ["N", 0.5094, 0.8335, 0.0138], ["N", 0.4949, 0.3295, 0.0144], ["N", 0.6706, 0.6666, 0.0154], ["N", 0.8371, 0.008, 0.0153], ["N", 0.6685, 0.1648, 0.0153], ["N", 0.834, 0.4957, 0.0133], ["N", 0.9958, 0.8304, 0.0153], ["N", 0.0053, 0.3402, 0.0145], ["Ga", 0.1678, 0.6668, 0.0579], ["Ga", 0.3332, 0.9998, 0.0584], ["Ga", 0.1689, 0.1684, 0.058], ["Ga", 0.3344, 0.5008, 0.057], ["Ga", 0.5009, 0.8329, 0.0578], ["Ga", 0.4989, 0.333, 0.0578], ["Ga", 0.667, 0.6663, 0.0584], ["Ga", 0.8324, 0.0013, 0.059], ["Ga", 0.667, 0.1665, 0.0585], ["Ga", 0.8339, 0.4992, 0.0576], ["Ga", 0.9992, 0.8316, 0.0591], ["Ga", 0.0008, 0.3349, 0.0578], ["N", 0.0, 0.5, 0.0726], ["N", 0.1667, 0.8333, 0.0726], ["N", 0.0, 0.0, 0.0726], ["N", 0.1667, 0.3333, 0.0726], ["N", 0.3333, 0.6667, 0.0726], ["N", 0.3333, 0.1667, 0.0726], ["N", 0.5, 0.5, 0.0726], ["N", 0.6667, 0.8333, 0.0726], ["N", 0.5, 0.0, 0.0726], ["N", 0.6667, 0.3333, 0.0726], ["N", 0.8333, 0.6667, 0.0726], ["N", 0.8333, 0.1667, 0.0726], ["Ga", 0.0, 0.5, 0.1165], ["Ga", 0.1667, 0.8333, 0.1165], ["Ga", 0.0, 0.0, 0.1165], ["Ga", 0.1667, 0.3333, 0.1165], ["Ga", 0.3333, 0.6667, 0.1165], ["Ga", 0.3333, 0.1667, 0.1165], ["Ga", 0.5, 0.5, 0.1165], ["Ga", 0.6667, 0.8333, 0.1165], ["Ga", 0.5, 0.0, 0.1165], ["Ga", 0.6667, 0.3333, 0.1165], ["Ga", 0.8333, 0.6667, 0.1165], ["Ga", 0.8333, 0.1667, 0.1165], ["N", 0.1667, 0.6667, 0.1308], ["N", 0.3333, 1.0, 0.1308], ["N", 0.1667, 0.1667, 0.1308], ["N", 0.3333, 0.5, 0.1308], ["N", 0.5, 0.8333, 0.1308], ["N", 0.5, 0.3333, 0.1308], ["N", 0.6667, 0.6667, 0.1308], ["N", 0.8333, 1.0, 0.1308], ["N", 0.6667, 0.1667, 0.1308], ["N", 0.8333, 0.5, 0.1308], ["N", 0.0, 0.8333, 0.1308], ["N", 1.0, 0.3333, 0.1308], ["Ga", 0.1667, 0.6667, 0.1747], ["Ga", 0.3333, 1.0, 0.1747], ["Ga", 0.1667, 0.1667, 0.1747], ["Ga", 0.3333, 0.5, 0.1747], ["Ga", 0.5, 0.8333, 0.1747], ["Ga", 0.5, 0.3333, 0.1747], ["Ga", 0.6667, 0.6667, 0.1747], ["Ga", 0.8333, 1.0, 0.1747], ["Ga", 0.6667, 0.1667, 0.1747], ["Ga", 0.8333, 0.5, 0.1747], ["Ga", 0.0, 0.8333, 0.1747], ["Ga", 1.0, 0.3333, 0.1747], ["N", 0.0, 0.5, 0.189], ["N", 0.1667, 0.8333, 0.189], ["N", 0.0, 0.0, 0.189], ["N", 0.1667, 0.3333, 0.189], ["N", 0.3333, 0.6667, 0.189], ["N", 0.3333, 0.1667, 0.189], ["N", 0.5, 0.5, 0.189], ["N", 0.6667, 0.8333, 0.189], ["N", 0.5, 0.0, 0.189], ["N", 0.6667, 0.3333, 0.189], ["N", 0.8333, 0.6667, 0.189], ["N", 0.8333, 0.1667, 0.189], ["Ga", 0.0, 0.5, 0.2329], ["Ga", 0.1667, 0.8333, 0.2329], ["Ga", 0.0, 0.0, 0.2329], ["Ga", 0.1667, 0.3333, 0.2329], ["Ga", 0.3333, 0.6667, 0.2329], ["Ga", 0.3333, 0.1667, 0.2329], ["Ga", 0.5, 0.5, 0.2329], ["Ga", 0.6667, 0.8333, 0.2329], ["Ga", 0.5, 0.0, 0.2329], ["Ga", 0.6667, 0.3333, 0.2329], ["Ga", 0.8333, 0.6667, 0.2329], ["Ga", 0.8333, 0.1667, 0.2329], ["N", 0.1667, 0.6667, 0.2473], ["N", 0.3333, 1.0, 0.2473], ["N", 0.1667, 0.1667, 0.2473], ["N", 0.3333, 0.5, 0.2473], ["N", 0.5, 0.8333, 0.2473], ["N", 0.5, 0.3333, 0.2473], ["N", 0.6667, 0.6667, 0.2473], ["N", 0.8333, 1.0, 0.2473], ["N", 0.6667, 0.1667, 0.2473], ["N", 0.8333, 0.5, 0.2473], ["N", 0.0, 0.8333, 0.2473], ["N", 1.0, 0.3333, 0.2473], ["H", 0.3333, 1.0, 0.2701], ["H", 0.1667, 0.1667, 0.2701], ["H", 0.3333, 0.5, 0.2701], ["H", 0.5, 0.8333, 0.2701], ["H", 0.6667, 0.6667, 0.2701], ["H", 0.6667, 0.1667, 0.2701], ["H", 0.8333, 0.5, 0.2701], ["H", 0.0, 0.8333, 0.2701], ["H", 1.0, 0.3333, 0.2701], ["Hf", 0.7348, 0.1961, 0.9237], ["O", 0.1485, 0.3397, 0.9579], ["O", 0.5935, 0.3079, 0.8629], ["O", 0.8482, 0.6555, 0.9576], ["O", 0.1461, 0.8653, 0.7677], ["O", 0.6818, 0.6641, 0.7199], ["O", 0.9482, 0.4818, 0.8725], ["Be", 0.8785, 0.9129, 0.7891], ["O", 0.8053, 0.4067, 0.9213], ["O", 0.1972, 0.6967, 0.7274], ["Hf", 0.446, 0.8534, 0.9257], ["O", 0.257, 0.2701, 0.8782], ["Be", 0.2343, 0.1172, 0.8798], ["Hf", 0.3342, 0.402, 0.8438], ["O", 0.3111, 0.5036, 0.7205], ["O", 0.159, 0.1684, 0.7183], ["Be", 0.9361, 0.3469, 0.8845], ["O", 0.931, 0.3379, 0.7146], ["O", 0.244, 0.6702, 0.9015], ["O", 0.5295, 0.6711, 0.7657], ["O", 0.7638, 0.9541, 0.7193], ["Be", 0.9961, 0.144, 0.8244], ["Be", 0.1776, 0.5162, 0.6765], ["Be", 0.6512, 0.684, 0.8401], ["O", 0.4956, 0.4784, 0.6693], ["Hf", 0.3254, 0.8348, 0.6943], ["Be", 0.2461, 0.9617, 0.9448], ["O", 0.8899, 0.3572, 0.7755], ["Be", 0.0023, 0.2293, 0.9394], ["Hf", 0.4605, 0.8109, 0.8404], ["Be", 0.0441, 0.5047, 0.7854], ["O", 0.1107, 0.9855, 0.8941], ["O", 0.209, 0.253, 0.7724], ["O", 0.3311, 0.1129, 0.9578], ["O", 0.8577, 0.2027, 0.9595], ["O", 0.7982, 0.2004, 0.8811], ["O", 0.6437, 0.3073, 0.6715], ["Be", 0.1617, 0.3456, 0.7887], ["Be", 0.6589, 0.6389, 0.7566], ["Be", 0.9372, 0.4645, 0.6993], ["Hf", 0.7578, 0.1462, 0.7886], ["Be", 0.935, 0.5236, 0.8415], ["Be", 0.3203, 0.227, 0.7861], ["Be", 0.8088, 0.7638, 0.9454], ["O", 0.0518, 0.8143, 0.8426], ["O", 0.8437, 0.8231, 0.9134], ["O", 0.337, 0.5032, 0.9063], ["O", 0.3843, 0.2789, 0.8175], ["Be", 0.8842, 0.5332, 0.898], ["Hf", 0.3465, 0.6499, 0.7515], ["Be", 0.348, 0.6244, 0.8839], ["Be", 0.6919, 0.7971, 0.7049], ["O", 0.0512, 0.563, 0.8182], ["Be", 0.9402, 0.8636, 0.8395], ["O", 0.5561, 0.5254, 0.8477], ["O", 0.013, 0.8043, 0.7205], ["O", 0.9794, 0.9869, 0.6718], ["O", 0.696, 0.8436, 0.6713], ["Hf", 0.655, 0.4902, 0.6955], ["Be", 0.6655, 0.4724, 0.8575], ["Be", 0.0865, 0.7204, 0.7447], ["Be", 0.0894, 0.1515, 0.7508], ["O", 0.6644, 0.9751, 0.9252], ["O", 0.1648, 0.4763, 0.7738], ["O", 0.3045, 0.6682, 0.6689], ["O", 0.5406, 0.1488, 0.914], ["O", 0.5615, 0.5201, 0.9601], ["Be", 0.0255, 0.8754, 0.7516], ["O", 0.2929, 0.1697, 0.6695], ["Be", 0.9828, 0.9719, 0.911], ["O", 0.0074, 0.6868, 0.9096], ["O", 0.8516, 0.53, 0.711], ["Hf", 0.161, 0.7783, 0.8096], ["Be", 0.6501, 0.7841, 0.7879], ["O", 0.6659, 0.1304, 0.7098], ["Be", 0.8196, 0.2013, 0.699], ["O", 0.9819, 0.9827, 0.7579], ["O", 0.8571, 0.1539, 0.8271], ["Be", 0.4881, 0.2191, 0.8895], ["Be", 0.4834, 0.1368, 0.9482], ["Be", 0.8497, 0.0071, 0.7493], ["O", 0.6168, 0.2836, 0.9613], ["O", 0.4894, 0.9997, 0.9609], ["O", 0.4822, 0.354, 0.7187], ["O", 0.4797, 0.0076, 0.6692], ["O", 0.2742, 0.8023, 0.8482], ["O", 0.7434, 0.5596, 0.8912], ["Be", 0.9111, 0.684, 0.6993], ["Be", 0.5866, 0.1513, 0.6843], ["O", 0.1359, 0.2973, 0.8226], ["Hf", 0.1786, 0.5142, 0.9317], ["O", 0.6366, 0.4728, 0.7639], ["O", 0.5883, 0.035, 0.8378], ["O", 0.3309, 0.7776, 0.7863], ["O", 0.8212, 0.6573, 0.67], ["Be", 0.7427, 0.1227, 0.8514], ["O", 0.5835, 0.0406, 0.7623], ["O", 0.3574, 0.6914, 0.9566], ["O", 0.0178, 0.3414, 0.9123], ["O", 0.7979, 0.7714, 0.8552], ["O", 0.4662, 0.3346, 0.9105], ["O", 0.0317, 0.5099, 0.6708], ["O", 0.756, 0.9533, 0.78], ["O", 0.4689, 0.8431, 0.7245], ["O", 0.3353, 0.9991, 0.8069], ["O", 0.9542, 0.0718, 0.9298], ["Be", 0.5122, 0.3349, 0.751], ["O", 0.9375, 0.1767, 0.7567], ["O", 0.1746, 0.8573, 0.6689], ["O", 0.309, 0.9882, 0.7194], ["Hf", 0.166, 0.822, 0.8836], ["O", 0.4873, 0.7939, 0.8837], ["O", 0.6614, 0.2641, 0.8018], ["O", 0.0485, 0.5609, 0.9582], ["O", 0.7782, 0.7432, 0.7822], ["Be", 0.616, 0.989, 0.7283], ["Hf", 0.3794, 0.9909, 0.7628], ["Be", 0.7905, 0.9606, 0.9357], ["O", 0.796, 0.5185, 0.8308], ["Be", 0.8311, 0.9916, 0.6816], ["Be", 0.0122, 0.6845, 0.9456], ["Hf", 0.4851, 0.1673, 0.8306], ["O", 0.845, 0.1368, 0.6704], ["O", 0.1896, 0.3837, 0.6681], ["Be", 0.799, 0.7192, 0.8867], ["Hf", 0.645, 0.4466, 0.9319], ["O", 0.4161, 0.1925, 0.7659], ["O", 0.7592, 0.8515, 0.9629], ["Hf", 0.7889, 0.4737, 0.7879], ["Hf", 0.1535, 0.0079, 0.6942], ["O", 0.3031, 0.916, 0.9177], ["O", 0.9674, 0.9898, 0.8191], ["O", 0.3399, 0.5872, 0.8488], ["O", 0.1257, 0.8365, 0.9609], ["Be", 0.9535, 0.3183, 0.7472], ["O", 0.9914, 0.6117, 0.7697], ["Be", 0.3514, 0.3719, 0.9043], ["O", 0.3555, 0.0969, 0.8692], ["O", 0.5975, 0.7674, 0.8215], ["Hf", 0.3125, 0.3521, 0.6982]]}, "definitions": "The barrier for holes is the channel's valence edge less the insulator's, and that for electrons is the insulator's conduction edge less the channel's. By our own rule, the glass's valence edge passes over one filled level for every 20 anions, which in oxides usually puts it 0.2 to 0.7 eV under the highest, and with nitrogen can put it further. Its conduction edge passes over up to as many empty levels that are spread over fewer than ten atoms.", "run_times": ["r²SCAN and HSE06 on the channel's crystal (4 atoms): 11 s on 16 vCPUs (Intel Xeon).", "melt, quench and vibrations of the glass with PET-MAD, 6 runs (124 atoms): 1,548 to 3,564 s each on 4 vCPUs (AMD EPYC, Intel Xeon).", "r²SCAN relaxation of the glass in the DFT code, 6 runs (124 atoms): 141 to 421 s each on 16 vCPUs (AMD EPYC, Intel Xeon).", "levels of the glass in the DFT code, once with HSE06 and twice with dielectric-dependent PBE0, 6 runs (124 atoms): 295 to 444 s each on 16 vCPUs (AMD EPYC).", "melt and quench of the insulator on the channel with PET-MAD, 10 runs (308 atoms): 1,004 to 3,912 s each on 16 vCPUs (AMD EPYC, Intel Xeon).", "r²SCAN relaxation of the stack in the DFT code, 10 runs (398 atoms): 371 to 1,036 s each on 16 vCPUs (AMD EPYC, Intel Xeon)."]}